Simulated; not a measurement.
{"formula": "Hf2TiAu", "space_group": "P4/mmm", "property": "electric field gradients and quadrupole couplings", "method": {"name": "r²SCAN", "program": "dft", "known_error": "These runs use's own PAW data, which differ from the ground state's."}, "notes": ["The gradients are for atoms at rest. Vzz is the tensor's principal value of largest size. A coupling is the size of eQVzz/h, for the isotope's tabulated quadrupole moment Q (Stone, IAEA, INDC(NDS)-0833, 2021).", "Spin–orbit coupling is left out, which can move the gradients at and beside Hf and Au. In our tests it moved some heavy elements' by next to nothing, and Bi's in Bi₂Se₃ by over half."], "caution": "Some of these results are doubtful; see the notes after them.", "structure": {"cell": {"a": 3.138, "c": 7.912}, "sites": [["Hf", "2g", 0, 0, 0.2516], ["Ti", "1c", 0.5, 0.5, 0], ["Au", "1d", 0.5, 0.5, 0.5]], "relaxed_in": "r²SCAN", "starting_structure": "a calculated one from the Alexandria database"}, "values": {"sites": {"Hf": {"Vzz_1e21_V_per_m2": 2.58, "asymmetry": 0.0, "isotope": "177Hf", "quadrupole_coupling_size_MHz": 210, "highest_NQR_line_MHz": 45.0}, "Ti": {"Vzz_1e21_V_per_m2": 1.06, "asymmetry": 0.0, "isotope": "49Ti", "quadrupole_coupling_size_MHz": 6.35, "highest_NQR_line_MHz": 1.36}, "Au": {"Vzz_1e21_V_per_m2": -19.0, "asymmetry": 0.0, "Vzz_axis": "along c", "isotope": "197Au", "quadrupole_coupling_size_MHz": 251, "highest_NQR_line_MHz": 125}}}, "ground_state": {"method": "r²SCAN", "program": "dft", "energy_above_hull_meV_per_atom": 85, "magnetic_order": "none"}, "notes_on_the_results": {"notes": ["By Löwdin's projections in the DFT code, Au's d orbitals hold 9.55 electrons, and dxy + dx²−y² − (dxz + dyz)/2 − dz² is +0.02, with z along the axis of Vzz. These counts move charge from anions to cations, so they compare only between sites with like neighbours, and to about 0.03 electron. A positive imbalance makes Vzz more positive, but uneven p orbitals, which aren't counted, often outweigh it.", "The gradient at Au is less sure than the known error says. Those of linear gold(I) were 11 to 38% too small, and those of square-planar gold(III) up to 1.9 mm/s off, most of all where the measured one is near zero.", "At Hf and Ti, a coarser mesh of k-points may change the gradient by up to a quarter, or by 0.04 × 10²¹ V/m² where it is small."]}, "run_times": {"this_property": ["r²SCAN single point with electric field gradients (4 atoms, 12,500 k-points): 3.0 min on 4 vCPUs (Intel Xeon).", "r²SCAN single point with electric field gradients on a coarser k-mesh as a check (4 atoms, 5,054 k-points): 44 s on 4 vCPUs (Intel Xeon).", "r²SCAN single point (4 atoms, 2,700 k-points): 30 s on 4 vCPUs (AMD EPYC).", "Together these used 17 vCPU-minutes."]}}